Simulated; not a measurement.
{"formula": "Rb2LiVS4", "space_group": "Fddd", "property": "relaxed structure and formation energy", "method": {"name": "r²SCAN+rVV10", "program": "dft", "known_error": "On compounds with a large volume per atom in our tests, it missed measured formation enthalpies by 0.06 eV per atom and volumes by 1.7% on average. Its competing phases and elements may have used any of our builds. Put on one zero, their energies agreed within 0.13 meV per atom in nine of ten, but about one magnetic run in fifty ended in another state."}, "notes": ["A learned potential took the relaxation's first steps, and DFT finished it. No distortion of lower symmetry was looked for, except any that an order of spins or orbitals brings, so the crystal may be unstable against one.", "The hull is built from a list of measured and predicted phases of these elements, in the same method. Most of those were relaxed by a learned potential and then loosely by DFT, which in a few left the potential's cell as it was.", "In our tests the cohesive energies of 22 transition metals missed by 0.4 eV per atom on average, and a compound carries its elements' errors in proportion.", "The formation energy is relative to bcc Rb, bcc Li, bcc V and orthorhombic S₈.", "Our list of phases has no other structure of this formula, so none was compared.", "The gap in r²SCAN+rVV10 is typically 20 to 30% too narrow, by our tests."], "structure": {"origin_choice": 2, "cell": {"a": 5.786, "b": 13.011, "c": 23.057}, "sites": [["Rb", "16g", 0.125, 0.125, 0.4463], ["Li", "8a", 0.125, 0.125, 0.125], ["V", "8b", 0.125, 0.125, 0.625], ["S", "32h", 0.0923, 0.28, 0.9283]], "relaxed_in": "r²SCAN+rVV10", "before_relaxation": {"source": "a measured one from the Crystallography Open Database", "space_group": "Fddd", "origin_choice": 2, "cell": {"a": 5.813, "b": 13.083, "c": 23.164}, "sites": [["Rb", "16g", 0.125, 0.125, 0.4466], ["Li", "8a", 0.125, 0.125, 0.125], ["V", "8b", 0.125, 0.125, 0.625], ["S", "32h", 0.0921, 0.2799, 0.9282]]}}, "values": {"formation_energy_eV_per_atom": -1.38, "energy_above_hull_meV_per_atom": 0, "cohesive_energy_eV_per_atom": 3.95, "band_gap_eV": 1.8, "gap_is_direct": true, "least_direct_gap_eV": 1.8, "density_g_per_cm3": 2.73, "volume_Å3_per_atom": 27.12, "magnetic_order": "none", "dimensions_of_bonding": 3, "is_polar": false, "nearest_neighbours_Å": {"V–S": 2.15, "Li–S": 2.39, "Rb–S": 3.39}, "neighbours": {"Rb": "8 S at 3.39 to 3.71 Å", "Li": "4 S at 2.39 Å [LiS₄ tetrahedron, angles 94 to 118°]", "V": "4 S at 2.15 Å [VS₄ tetrahedron]", "S": "1 V at 2.15 Å, 1 Li at 2.39 Å and 4 Rb at 3.39 to 3.71 Å"}, "shortest_distances_of_other_pairs_Å": {"Li–V": 2.89, "Rb–Li": 3.92, "Rb–V": 3.92}, "lowest_mixture_of_other_formulas": [{"formula": "Rb3VS4", "space_group": "Pnma", "share_of_atoms": 0.5, "formation_energy_eV_per_atom": -1.405, "structure_is_from": "the Materials Project"}, {"formula": "RbLi2VS4", "space_group": "Ama2", "share_of_atoms": 0.5, "formation_energy_eV_per_atom": -1.316, "structure_is_by_analogy": true}], "energy_above_that_mixture_meV_per_atom": -20}, "measured": ["Measured at an unlisted temperature: a = 5.813 Å, b = 13.083 Å and c = 23.164 Å (Journal of Solid State Chemistry 178, 194, 2005; COD 1535633). The relaxed volume is 1.5% smaller. In the measured cell, the relaxed fractional coordinates put every atom within 0.01 Å of its measured place.", "Measured: volume 27.53 Å³/atom (diffraction)."], "notes_on_the_results": {"notes": ["Through its 4 S, Li shares edges with 2 V. Through its 4 S, V shares edges with 2 Li. That count leaves out Rb.", "The relaxed crystal is itself among the listed phases, one from the Materials Project, and the Materials Project or the COD lists a sample in its space group.", "No moments survive from a start with parallel spins.", "The band gap is direct, at Γ."]}, "run_times": {"relaxation_and_ground_state": ["r²SCAN+rVV10 single point (16 atoms, 20 k-points, spin-polarised): 18 s on 4 vCPUs (AMD EPYC).", "r²SCAN+rVV10 single point (16 atoms, 120 k-points): 8 s on 16 vCPUs (AMD EPYC).", "r²SCAN+rVV10 relaxation (16 atoms, 20 k-points, 6 steps): 12 s on 16 vCPUs (AMD EPYC).", "r²SCAN+rVV10 single point with band energies (16 atoms, 20 k-points, bands at 42 k-points): 8 s on 16 vCPUs (AMD EPYC).", "r²SCAN+rVV10 single point with band energies (16 atoms, 20 k-points, bands at 9 k-points): 8 s on 4 vCPUs (AMD EPYC).", "Together these used 9.2 vCPU-minutes."]}}